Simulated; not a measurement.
{"series": "on bare Co(0001): MoO₂Cl₂ dissociates at its bond to L", "what_changes": "which ligand L reacts", "about": "These values are gathered from the members' own records, and the series may have further members that aren't given here. A pair of members is compared in the methods that have both. The methods disagree on it if two put it in opposite orders, each by more than any stated margin, and it's otherwise too close to tell if one is within that margin. Signs are counted likewise. A percentage is null where the mean size is within the margin. Agreement between methods doesn't show that they're right.", "quantities": [{"quantity": "the adsorption energy, in eV", "methods_and_checks": ["Plane-wave PAW DFT on slabs in the DFT code, with no zero-point terms. A learned potential proposed the structures, r²SCAN+rVV10 converged them, and any other method is a single point on those. This sort of step missed our check against measurements. Against 10 barriers from the gas to the dissociation of H₂, CH₄ and NH₃ on elemental metals, derived from experiments, r²SCAN+rVV10 was off by 0.34 eV on average (55% of their mean size), and too low in 9. Of 24 differences over 0.3 eV between those cases, r²SCAN+rVV10 had the right sign in 24, and was off by 0.26 eV (35%) on average. Most of the references are for a rigid face, where ours relaxes. That of H₂ on Ru is on the way in from the gas, where ours is a later saddle. No precursor was checked. The methods' agreement is therefore also counted without them."], "members": [{"member": "Cl", "r²SCAN+rVV10": -2.65, "rev-vdW-DF2": -2.22, "RPBE": -0.29}, {"member": "O", "note": "Its own record lists a doubt. Its barrier is out of a deeper well, in which a bond has already changed.", "r²SCAN+rVV10": -2.61, "rev-vdW-DF2": -2.13, "RPBE": -0.14}], "agreement": {"margin": 0.03, "rev-vdW-DF2 against r²SCAN+rVV10": {"on_each_member's_sign": {"agree": 2, "disagree": 0}, "on_each_pair's_order": {"agree": 1, "disagree": 0}, "mean_difference": 0.455, "mean_absolute_difference_as_percent_of_the_mean_size": 17.3, "mean_absolute_difference_in_changes_between_members_as_percent_of_their_mean_size": 125.0}, "RPBE against r²SCAN+rVV10": {"on_each_member's_sign": {"agree": 2, "disagree": 0}, "on_each_pair's_order": {"agree": 1, "disagree": 0}, "mean_difference": 2.42, "mean_absolute_difference_as_percent_of_the_mean_size": 91.8, "mean_absolute_difference_in_changes_between_members_as_percent_of_their_mean_size": 275.0}}}, {"quantity": "the reaction energy, in eV", "methods_and_checks": ["Plane-wave PAW DFT on slabs in the DFT code, with no zero-point terms. A learned potential proposed the structures, r²SCAN+rVV10 converged them, and any other method is a single point on those. This sort of step missed our check against measurements. Against 10 barriers from the gas to the dissociation of H₂, CH₄ and NH₃ on elemental metals, derived from experiments, r²SCAN+rVV10 was off by 0.34 eV on average (55% of their mean size), and too low in 9. Of 24 differences over 0.3 eV between those cases, r²SCAN+rVV10 had the right sign in 24, and was off by 0.26 eV (35%) on average. Most of the references are for a rigid face, where ours relaxes. That of H₂ on Ru is on the way in from the gas, where ours is a later saddle. No precursor was checked. The methods' agreement is therefore also counted without them."], "members": [{"member": "Cl", "r²SCAN+rVV10": -3.23, "rev-vdW-DF2": -2.7, "RPBE": -1.0}, {"member": "O", "note": "Its own record lists a doubt. Its barrier is out of a deeper well, in which a bond has already changed.", "r²SCAN+rVV10": -2.31, "rev-vdW-DF2": -1.91, "RPBE": -0.13}], "agreement": {"margin": 0.03, "rev-vdW-DF2 against r²SCAN+rVV10": {"on_each_member's_sign": {"agree": 2, "disagree": 0}, "on_each_pair's_order": {"agree": 1, "disagree": 0}, "mean_difference": 0.465, "mean_absolute_difference_as_percent_of_the_mean_size": 16.8, "mean_absolute_difference_in_changes_between_members_as_percent_of_their_mean_size": 14.1}, "RPBE against r²SCAN+rVV10": {"on_each_member's_sign": {"agree": 2, "disagree": 0}, "on_each_pair's_order": {"agree": 1, "disagree": 0}, "mean_difference": 2.21, "mean_absolute_difference_as_percent_of_the_mean_size": 79.6, "mean_absolute_difference_in_changes_between_members_as_percent_of_their_mean_size": 5.4}}}]}